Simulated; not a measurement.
{"formula": "NaNd3GeS7", "space_group": "P6_3", "property": "Raman spectrum", "method": {"name": "harmonic modes at Γ, from force constants, Born charges and Raman tensors by perturbation theory in r²SCAN, with Placzek's formula for a powder's areas at 532 nm and 300 K, off resonance", "program": "Our DFT code, with our own scripts for the modes, their symmetries and their areas", "known_error": "In our tests on 40 insulators, half of 110 measured Raman lines were met within 1.4%, and nine in ten within 7%; the line of largest area was the one that is measured strongest in 8 of 10 crystals (whose spectra we took from memory), and no efficiency was set against a measured one."}, "notes": ["Strongest means of largest area. Widths aren't calculated, and a narrow line may stand taller.", "Only a few kinds of bond are examined in naming a mode's motion, so it may also stretch others.", "Our tests of these vibrations against measurement had no crystal with a partly filled 4f shell in the core.", "Stability away from Γ wasn't calculated.", "The remaining notes are on the crystal's structure and ground state.", "Nd is calculated as trivalent, with its 4f electrons held in the core, so their moment and levels are left out. Its PAW file is pslibrary's, regenerated with an added f projector that was set by agreement with VASP.", "The gap in r²SCAN is usually too narrow, but the 4f levels that are left out, above all Pr's and Tb's, can really lie inside a wide gap, and make the real one narrower still."], "caution": "Some of these results are doubtful; see the notes after them.", "structure": {"cell": {"a": 10.282, "c": 5.846}, "sites": [["Na", "2a", 0, 0, 0], ["Nd", "6c", 0.127, 0.3603, 0.2702], ["Ge", "2b", "1/3", "2/3", 0.8542], ["S", "2b", "1/3", "2/3", 0.4806], ["S", "6c", 0.0915, 0.2576, 0.7482], ["S", "6c", 0.1075, 0.5874, 0.0082]], "relaxed_in": "r²SCAN", "starting_structure": "a calculated one from the Materials Project"}, "values": {"lines_allowed_by_symmetry": 34, "strongest_line_cm-1": 363, "strongest_line_percent_of_area": 41, "strongest_line_efficiency_1e-9_per_cm_per_sr": 1100, "total_efficiency_1e-9_per_cm_per_sr": 2800, "lines": [{"frequency_cm-1": 53, "symmetry": "A", "area_percent_of_strongest": 2, "kinetic_energy_and_motion": "Nd 83%, S 16%"}, {"frequency_cm-1": 80, "symmetry": "E1", "area_percent_of_strongest": "<1", "kinetic_energy_and_motion": "Nd 91%"}, {"frequency_cm-1": 81, "symmetry": "E2", "area_percent_of_strongest": 1, "kinetic_energy_and_motion": "Nd 82%"}, {"frequency_cm-1": 86, "symmetry": "E2", "area_percent_of_strongest": "<1", "kinetic_energy_and_motion": "Nd 77%"}, {"frequency_cm-1": 102, "symmetry": "E2", "area_percent_of_strongest": 3, "kinetic_energy_and_motion": "Nd 79%"}, {"frequency_cm-1": 103, "symmetry": "E1", "area_percent_of_strongest": "<1", "kinetic_energy_and_motion": "Nd 78%"}, {"frequency_cm-1": 115, "symmetry": "A", "area_percent_of_strongest": 5, "kinetic_energy_and_motion": "S 62%, Na 23%; stretches Nd–S"}, {"frequency_cm-1": 118, "symmetry": "E1", "area_percent_of_strongest": 4, "kinetic_energy_and_motion": "Ge 37%, Nd 31%, S 29%"}, {"frequency_cm-1": 125, "symmetry": "E2", "area_percent_of_strongest": 1, "kinetic_energy_and_motion": "Nd 44%, Ge 32%, S 24%"}, {"frequency_cm-1": 132, "symmetry": "A", "area_percent_of_strongest": 5, "kinetic_energy_and_motion": "Nd 50%, S 26%, Ge 21%"}, {"frequency_cm-1": 152, "symmetry": "A", "area_percent_of_strongest": 4, "kinetic_energy_and_motion": "Nd 84%"}, {"frequency_cm-1": 160, "symmetry": "E1", "area_percent_of_strongest": 15, "kinetic_energy_and_motion": "S 69%, Nd 16%"}, {"frequency_cm-1": 177, "symmetry": "E2", "area_percent_of_strongest": 3, "kinetic_energy_and_motion": "S 93%; turns GeS₄ groups"}, {"frequency_cm-1": 178, "symmetry": "E1", "area_percent_of_strongest": 13, "kinetic_energy_and_motion": "S 84%; stretches Nd–S"}, {"frequency_cm-1": 185, "symmetry": "E2", "area_percent_of_strongest": 1, "kinetic_energy_and_motion": "S 81%"}, {"frequency_cm-1": 191, "symmetry": "E1", "area_percent_of_strongest": 9, "kinetic_energy_and_motion": "S 91%; stretches Nd–S"}, {"frequency_cm-1": 195, "symmetry": "E2", "area_percent_of_strongest": 3, "kinetic_energy_and_motion": "S 67%, Na 32%"}, {"frequency_cm-1": 197, "symmetry": "A", "area_percent_of_strongest": "<1", "kinetic_energy_and_motion": "S 78%; stretches Nd–S"}, {"frequency_cm-1": 211, "symmetry": "A", "area_percent_of_strongest": 3, "kinetic_energy_and_motion": "S 48%, Na 48%"}, {"frequency_cm-1": 213, "symmetry": "E1", "area_percent_of_strongest": 26, "kinetic_energy_and_motion": "S 93%; bends GeS₄ groups"}, {"frequency_cm-1": 216, "symmetry": "E2", "area_percent_of_strongest": 1, "kinetic_energy_and_motion": "S 92%; bends GeS₄ groups"}, {"frequency_cm-1": 221, "symmetry": "A", "area_percent_of_strongest": 3, "kinetic_energy_and_motion": "S 77%; stretches Nd–S"}, {"frequency_cm-1": 234, "symmetry": "E1", "area_percent_of_strongest": "<1", "kinetic_energy_and_motion": "S 83%; stretches Nd–S"}, {"frequency_cm-1": 237, "symmetry": "A", "area_percent_of_strongest": 3, "kinetic_energy_and_motion": "S 96%"}, {"frequency_cm-1": 247, "symmetry": "E2", "area_percent_of_strongest": 6, "kinetic_energy_and_motion": "S 73%, Na 25%; stretches Nd–S"}, {"frequency_cm-1": 256, "symmetry": "E2", "area_percent_of_strongest": 2, "kinetic_energy_and_motion": "S 77%, Na 21%; stretches Nd–S"}, {"frequency_cm-1": 265, "symmetry": "A", "area_percent_of_strongest": 1, "kinetic_energy_and_motion": "S 85%; stretches Nd–S"}, {"frequency_cm-1": 269, "symmetry": "E1", "area_percent_of_strongest": 2, "kinetic_energy_and_motion": "S 55%, Na 45%"}, {"frequency_cm-1": 285, "symmetry": "E2", "area_percent_of_strongest": 7, "kinetic_energy_and_motion": "S 94%; stretches Nd–S"}, {"frequency_cm-1": 302, "symmetry": "E1", "area_percent_of_strongest": "<1", "kinetic_energy_and_motion": "S 80%, Na 16%; stretches Nd–S"}, {"frequency_cm-1": 363, "symmetry": "A", "area_percent_of_strongest": 100, "kinetic_energy_and_motion": "S 99%; stretches Ge–S symmetrically"}, {"frequency_cm-1": 372, "symmetry": "E1", "area_percent_of_strongest": 3, "kinetic_energy_and_motion": "S 71%, Ge 29%; stretches Ge–S antisymmetrically"}, {"frequency_cm-1": 385, "symmetry": "E2", "area_percent_of_strongest": 8, "kinetic_energy_and_motion": "S 69%, Ge 30%; stretches Ge–S antisymmetrically"}, {"frequency_cm-1": 424, "symmetry": "A", "area_percent_of_strongest": 7, "kinetic_energy_and_motion": "S 72%, Ge 28%; stretches Ge–S antisymmetrically"}], "optical_modes_by_where_symmetry_allows_them": {"Raman": "12E2", "Raman and infrared": "11A + 11E1", "neither Raman nor infrared": "12B"}, "mean_electronic_permittivity": 6.48}, "ground_state": {"method": "r²SCAN", "program": "our DFT code", "energy_above_hull_meV_per_atom": 3, "magnetic_order_without_4f_moments": "none"}, "notes_on_the_results": {"notes": ["In the vibration at 363 cm⁻¹, with the largest move of an atom taken as 0.1 Å, the first-order changes of length include +0.07 to +0.10 Å for Ge–S (2.18 to 2.23 Å long, and changing most at 2.23) and −0.06 to +0.01 Å for Nd–S (2.88 to 3.19 Å long, and changing most at 3.05).", "For the three strongest lines, the sites with at least 15% of the kinetic energy are: S3 (83%) and S1 (16%) in the A line at 363 cm⁻¹; S3 (70%) in the E1 line at 213 cm⁻¹; S2 (53%) and Nd (16%) in the E1 line at 160 cm⁻¹. An element's sites are numbered in the structure's order.", "With a least direct gap of only 2.55 eV in r²SCAN, the Raman strengths are rough, and in our test a gap of 1.2 eV gave ZnO the wrong strongest line. They grow fast as a gap narrows, so any error in the gap shows in them, and a laser of 2.33 eV that is near the real gap, or above it, gives other strengths, by resonance.", "Polar modes are given at their transverse frequencies, with only the Raman area that is scattered within about 15 cm⁻¹ of those. Their longitudinal and oblique waves scatter at other frequencies, up to 436 cm⁻¹, and are left out of the lines, the total and the shares."]}, "run_times": {"this_property": ["Our DFT code, r²SCAN DFPT Γ-point phonons, permittivity and Born charges with their ground state (24 atoms, 45 k-points, 96-point k-mesh for the field's response in a reduced basis): 28 min on 16 vCPUs (Intel Xeon).", "Our DFT code, r²SCAN DFPT Raman tensors and χ⁽²⁾ with their ground state (24 atoms, 36 k-points, 288-point k-mesh for the field's response in a reduced basis): 34 min on 32 vCPUs (AMD EPYC).", "Together these used 26 vCPU-hours."]}}